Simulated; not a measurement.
{"formula": "Sr4P2Te", "space_group": "Fd-3m", "property": "Seebeck coefficient against doping and temperature", "of": {"carriers": "holes"}, "method": {"name": "Boltzmann equation at a constant relaxation time, on r²SCAN's bands with spin–orbit coupling and without rVV10", "program": "The DFT code and BoltzTraP2 26.3.1", "known_error": "In our only tests with gaps over 1 eV in r²SCAN, on three oxides and TiCoSb, whose gaps reach 2.2 eV, it fell short of all 14 measured coefficients, typically by a third."}, "notes": ["BoltzTraP2 interpolated the bands from 41 k-points that symmetry leaves distinct, and misses further points near the edges by about 4 meV.", "Each mass is that of one parabolic band with as many holes and the same conductivity or Seebeck coefficient.", "While one sign of carrier conducts, the coefficient depends on how the relaxation time changes with energy, and not on its length. The second set of values has scattering in proportion to the density of states, which in doped crystals missed measurements by more, nearly always falling short, and sometimes had the wrong sign.", "Doping only moves the Fermi level in the static crystal's bands, which is crude at 10²¹ per cm³. Phonon drag and polarons are left out, and whether the crystal can be so doped or so heated isn't calculated.", "The remaining notes are on the crystal's structure and ground state.", "The gap in r²SCAN+rVV10 is typically 20 to 30% too narrow, by our tests."], "caution": "Some of these results are doubtful; see the notes after them.", "structure": {"origin_choice": 2, "cell": {"a": 13.007}, "sites": [["Sr", "32e", 0.2322, 0.2322, 0.2322], ["P", "16c", 0, 0, 0], ["Te", "8b", 0.375, 0.375, 0.375]], "relaxed_in": "r²SCAN+rVV10", "starting_structure": "a calculated one from the Alexandria database"}, "values": {"net_doping_per_cm3": [1e+18, 1e+19, 1e+20, 1e+21], "seebeck_coefficient_microvolt_per_K": {"300 K": [718, 520, 321, 120], "600 K": [769, 570, 372, 173], "900 K": [806, 609, 410, 213]}, "seebeck_coefficient_with_scattering_by_density_of_states_microvolt_per_K": {"300 K": [706, 507, 309, 109], "600 K": [755, 557, 358, 158], "900 K": [770, 597, 399, 202]}, "conductivity_over_relaxation_time_1e18_per_ohm_m_s": {"300 K": [0.0072, 0.072, 0.71, 6.0], "600 K": [0.0046, 0.046, 0.46, 4.0], "900 K": [0.0033, 0.033, 0.33, 3.0]}, "fermi_level_below_the_valence_band_top_eV": {"300 K": [-0.17, -0.11, -0.05, 0.02], "600 K": [-0.39, -0.27, -0.15, -0.02], "900 K": [-0.62, -0.44, -0.26, -0.07]}, "conductivity_mass_in_electron_masses": {"300 K": [3.9, 3.9, 4.0, 4.7], "600 K": [6.1, 6.1, 6.1, 7.0], "900 K": [8.5, 8.5, 8.6, 9.4]}, "seebeck_mass_in_electron_masses": {"300 K": [5.7, 5.7, 5.6, 4.5], "600 K": [4.2, 4.2, 4.2, 3.8], "900 K": [3.8, 3.8, 3.8, 3.6]}, "highest_power_factor_over_relaxation_time_1e10_W_per_m_K2_s": {"300 K": 11, "600 K": 12, "900 K": 14}, "doping_at_that_power_factor_per_cm3": {"300 K": 4e+20, "600 K": 8e+20, "900 K": 1e+21}, "seebeck_coefficient_at_that_power_factor_microvolt_per_K": {"300 K": 190, "600 K": 193, "900 K": 213}, "gap_of_these_bands_eV": 1.74}, "ground_state": {"method": "r²SCAN+rVV10", "program": "dft", "energy_above_hull_meV_per_atom": 77, "magnetic_order": "none"}, "notes_on_the_results": {"notes": ["The bands have a gap of 1.74 eV, against a gap of 1.74 eV without spin–orbit coupling.", "Within 0.3 eV of their top, the valence bands have maxima at Γ (one valley, shared by 2 bands), at Γ (one valley, 0.04 eV lower), at Γ (one valley, shared by 2 bands, 0.17 eV lower), at Γ (one valley, 0.20 eV lower) and further off at other points. Valleys with a barrier of under 15 meV between them count as one.", "At 900 K and light doping, the undoped crystal's own electrons and holes shrink the second set's values, which then hang on the gap.", "The highest power factor is sought among the dopings of 10¹⁷ to 10²¹ per cm³ that give the coefficient the carriers' own sign, and leave the Fermi level within 0.5 eV of the gap. At 900 K it is still rising at one of those limits.", "The remaining notes are on the crystal's structure and ground state.", "The crystal's relaxation began in space group I4_1/amd with 14 atoms in the primitive cell, and ended within 0.03 Å of the higher symmetry of space group Fd-3m."]}, "run_times": {"this_property": ["r²SCAN single point, 2 runs (14 atoms): 8 s (16 k-points) and 14 s (75 k-points) on 4 vCPUs (AMD EPYC).", "r²SCAN single point with band energies (14 atoms, 16 k-points, bands at 37 k-points): 10 s on 16 vCPUs (AMD EPYC).", "r²SCAN single point with band energies (14 atoms, 16 k-points, bands at 20 k-points): 15 s on 4 vCPUs (AMD EPYC).", "r²SCAN+SOC single point with band energies, 3 runs (14 atoms, 16 k-points): from 22 s (bands at 12 k-points) to 90 s (bands at 49 k-points) on 16 vCPUs (Intel Xeon), summing to 2.3 min.", "BoltzTraP2, band interpolation and Boltzmann transport (14 atoms, 17 bands, 41 irreducible k-points): 4 s on 4 vCPUs (Intel Xeon).", "BoltzTraP2, band interpolation and search for valleys (14 atoms, 17 bands, 41 irreducible k-points): 2 s on 4 vCPUs (Intel Xeon).", "Together these used 43 vCPU-minutes."]}}